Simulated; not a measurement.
{"material": "HfMo₂ on BP(001)", "family": "metallic compounds on III–V and II–VI semiconductors", "design": {"semiconductor": "BP", "face": "(001)", "contact": "HfMo2"}, "name": "HfMo₂ on BP(001)", "semiconductor": "BP", "semiconductor_face": "(001)", "contact": "HfMo2", "contact_structure": "relaxed from COD 1522747", "contact_space_group": "Fd-3m", "spin": "none, so any magnetic order is left out", "terminating_element": null, "segregated_element": null, "method": "Periodic cells of alternating semiconductor and contact, each with two interfaces and its own orientation of the contact, which takes the strain. The learned potential PET-MAD chose each cell's endings and arrangement. Our DFT code then relaxed all but the semiconductor's middle in r²SCAN (PAW, 480 eV). A barrier joins r²SCAN's Fermi level to the bulk's HSE06 band edges through the electrostatic potential in that middle, with spin–orbit coupling in the valence edge. It and the interface energy are means of the cell's two interfaces. The interface energy is against the bulk semiconductor and the strained contact, whose strain energy is the learned potential's, at the chemical potentials given, which are in the middle of any range that is left free, and against the pure element for any added atoms. That with no reservoir has each cell at the potentials that favour it least, of those that the two crystals allow. A relaxation has settled once its forces are under 0.12 eV/Å and the next step promises under 0.03 eV, or once they are under 0.35 eV/Å and two steps have gained under 0.03 eV.", "check_against_measurements": {"summary": "This method failed its comparison with measurements on such contacts. Against 47 published barriers of cleanly laid contacts on III–V crystals, nearly all pure metals and two on an antimony-covered face, it was 0.30 eV off (root mean square), and 0.19 eV too low on average. The difference between two contacts on one crystal was 0.22 eV off, which is worse than the 0.17 eV of predicting none, though the difference between two semiconductors under one metal did beat that. These compounds, the ordered alloys and interface energies are unchecked. So these values are this method's, and aren't known to be a real contact's.", "properties": {}}, "notes": ["with one cell, the barrier is that of the arrangement found, and another search could give a different one", "every interface is clean and at 0 K; the search lets the outer 3 to 4 Å of each crystal mix, which for a reactive metal can take up most or all of the contact, as that may be only 11 Å thick", "the search is short and can miss the lowest arrangement, and the barriers have no image lowering or band bending", "the k-mesh is shifted to leave out the zone's centre, so states at a band's very edge aren't sampled; a negative barrier means that the Fermi level lies in the band, and its size is rough", "VASP supplied the band edges' small steps from the k-mesh to the true extrema, and the spin–orbit shift"], "caution": "Some of these results are doubtful; see the notes after them.", "electron_barrier_eV": 0.97, "hole_barrier_eV": 0.98, "hse06_band_gap_eV": 1.95, "interface_energy_J_per_m2": 1.15, "interface_energy_with_no_reservoir_J_per_m2": 1.56, "values_are": "means over the cells", "cells_without_a_result": 0, "barrier_standard_error_eV": 0.17, "barrier_standard_error_is": "from the difference between a cell's two interfaces", "chemical_potentials_against_the_elements_eV": {"B": -0.48, "P": -0.48, "Hf": -0.25, "Mo": -0.13}, "cells": [{"contact_face": "(100)", "contact_strains_percent": [-5.1, -5.1], "area_angstrom2": 51.3, "formula": "B45Hf18Mo27P48", "electron_barrier_eV": 0.97, "hole_barrier_eV": 0.98, "interface_energy_J_per_m2": 1.15, "rough_electron_barriers_at_the_semiconductors_upper_and_lower_faces_from_the_field_in_its_middle_eV": [1.14, 0.8], "k_mesh": [4, 4, 1], "largest_force_eV_per_angstrom": 0.062, "relaxation_settled": true, "thickest_mixed_layer_angstrom": 1.1, "contact_atoms": 45, "contact_atoms_over_3.6_angstrom_from_the_semiconductors": 28, "structure_from_the_learned_potential": {"lattice_angstrom": [[3.205, 6.409, 0.0], [-6.409, 3.205, 0.0], [2.084, -2.473, 36.533]], "species": ["Mo", "Mo", "Mo", "Mo", "Hf", "Hf", "Mo", "Mo", "Mo", "Mo", "Hf", "Hf", "P", "P", "P", "P", "Hf", "Hf", "B", "B", "B", "B", "B", "P", "P", "P", "P", "P", "B", "B", "B", "B", "B", "P", "P", "P", "P", "P", "B", "B", "B", "B", "B", "P", "P", "P", "P", "P", "B", "B", "B", "B", "B", "P", "P", "P", "P", "P", "B", "B", "B", "B", "B", "P", "P", "P", "P", "P", "B", "B", "B", "B", "B", "P", "P", "P", "P", "P", "B", "B", "B", "B", "B", "P", "P", "P", "P", "P", "B", "B", "B", "B", "B", "P", "P", "P", "P", "P", "B", "B", "B", "B", "B", "P", "P", "P", "P", "Hf", "Hf", "Mo", "Mo", "Mo", "Hf", "Hf", "Mo", "Mo", "Mo", "Mo", "Hf", "Hf", "Mo", "Mo", "Mo", "Mo", "Hf", "Hf", "Mo", "Mo", "Mo", "Mo", "Hf", "Hf", "Mo", "Mo", "Mo", "Mo", "Hf", "Hf"], "cartesian_positions_angstrom": [[-4.092, 6.86, -14.75], [-3.299, 4.463, -14.741], [1.511, 6.059, -14.727], [-2.485, 2.06, -14.701], [-2.074, 8.868, -13.767], [-0.504, 4.079, -13.747], [-2.341, 6.145, -12.852], [-4.916, 5.267, -12.67], [-0.091, 6.881, -12.652], [-0.938, 1.239, -12.608], [1.926, 4.776, -11.902], [-2.934, 3.341, -11.792], [-5.621, 3.402, -11.221], [-0.198, 3.072, -11.205], [-3.467, 5.876, -10.75], [1.206, 6.636, -10.326], [-1.017, 5.138, -10.345], [-1.394, 7.91, -10.145], [3.005, 6.424, -9.308], [-2.637, 3.208, -9.083], [-0.72, 3.135, -9.064], [-3.001, 6.33, -8.999], [0.012, 6.485, -8.805], [-0.061, 1.587, -8.077], [-3.211, 8.018, -8.055], [-3.127, 4.75, -7.935], [-0.061, 4.777, -7.886], [-3.157, 1.69, -7.846], [-4.825, 4.797, -6.9], [1.606, 4.768, -6.842], [-1.625, 8.078, -6.804], [-1.544, 1.575, -6.746], [-1.613, 4.814, -6.704], [-4.837, 3.239, -5.684], [1.613, 3.176, -5.712], [1.61, 6.38, -5.669], [-1.581, 3.193, -5.626], [-1.604, 6.442, -5.659], [0.003, 6.414, -4.534], [-3.214, 3.204, -4.536], [-3.208, 6.412, -4.54], [-0.004, -0.003, -4.529], [0.022, 3.203, -4.527], [-3.205, 1.602, -3.399], [-3.205, 4.807, -3.399], [-3.205, 8.012, -3.399], [0.0, 1.602, -3.399], [0.0, 4.807, -3.399], [1.602, 4.807, -2.266], [-1.602, 1.602, -2.266], [-1.602, 4.807, -2.266], [-1.602, 8.012, -2.266], [-4.807, 4.807, -2.266], [1.602, 6.409, -1.133], [-1.602, 3.205, -1.133], [-1.602, 6.409, -1.133], [-4.807, 3.205, -1.133], [1.602, 3.205, -1.133], [-3.205, 6.409, 0.0], [0.0, 0.0, 0.0], [0.0, 3.205, 0.0], [0.0, 6.409, 0.0], [-3.205, 3.205, 0.0], [-3.205, 8.012, 1.133], [0.0, 1.602, 1.133], [0.0, 4.807, 1.133], [-3.205, 1.602, 1.133], [-3.205, 4.807, 1.133], [-1.602, 4.807, 2.266], [-1.602, 8.012, 2.266], [-4.807, 4.807, 2.266], [1.602, 4.807, 2.266], [-1.602, 1.602, 2.266], [-1.602, 6.409, 3.399], [-4.807, 3.205, 3.399], [1.602, 3.205, 3.399], [1.602, 6.409, 3.399], [-1.602, 3.205, 3.399], [-0.004, 3.203, 4.531], [-0.0, 6.409, 4.53], [-3.201, 3.206, 4.531], [-3.202, 6.413, 4.539], [-0.003, -0.004, 4.539], [-0.013, 4.805, 5.661], [-3.194, 1.603, 5.661], [-3.2, 4.806, 5.67], [-3.206, 8.011, 5.695], [-0.006, 1.602, 5.67], [-4.808, 4.806, 6.777], [1.557, 4.812, 6.803], [-1.56, 8.006, 6.803], [-1.6, 4.815, 6.818], [-1.607, 1.595, 6.818], [1.59, 3.194, 7.923], [-4.798, 3.212, 7.924], [1.592, 6.409, 7.958], [-1.596, 6.408, 7.957], [-1.604, 3.204, 7.982], [-3.226, 6.513, 8.964], [-3.187, 9.503, 8.965], [0.032, 3.138, 9.11], [-3.24, 3.268, 9.112], [-0.002, 6.409, 9.156], [-3.247, 5.155, 10.318], [0.038, 1.254, 10.312], [0.438, 4.787, 10.341], [-0.437, 8.025, 10.346], [-1.604, 3.204, 10.957], [-3.204, 8.008, 11.011], [-1.323, 5.908, 11.827], [1.332, 6.911, 11.83], [-4.815, 4.804, 12.153], [0.772, 4.088, 12.988], [-3.976, 2.315, 12.994], [-2.88, 6.76, 13.8], [2.88, 6.044, 13.806], [-1.118, 1.996, 13.811], [-2.085, 4.404, 13.813], [0.002, 6.402, 14.85], [-4.805, 4.801, 15.014], [-2.012, 8.397, 15.847], [-0.411, 3.593, 15.855], [-2.796, 2.794, 15.857], [2.01, 4.402, 15.848], [-0.807, 0.791, 16.85], [-2.401, 5.602, 16.85], [-4.409, 3.587, 17.87], [0.399, 5.197, 17.827], [-0.405, 7.602, 17.832], [1.199, 2.799, 17.869], [-1.604, 3.194, 18.838], [-3.206, 8.002, 18.838], [-3.606, 5.188, 19.834], [1.195, 6.8, 19.823], [-1.198, 6.004, 19.814], [0.397, 1.183, 19.833], [0.808, 4.005, 20.812], [-4.027, 2.385, 20.852]]}, "structure_relaxed_in_r2scan": {"lattice_angstrom": [[3.205, 6.409, 0.0], [-6.409, 3.205, 0.0], [2.142, -2.475, 36.643]], "species": ["Mo", "Mo", "Mo", "Mo", "Hf", "Hf", "Mo", "Mo", "Mo", "Mo", "Hf", "Hf", "P", "P", "P", "P", "Hf", "Hf", "B", "B", "B", "B", "B", "P", "P", "P", "P", "P", "B", "B", "B", "B", "B", "P", "P", "P", "P", "P", "B", "B", "B", "B", "B", "P", "P", "P", "P", "P", "B", "B", "B", "B", "B", "P", "P", "P", "P", "P", "B", "B", "B", "B", "B", "P", "P", "P", "P", "P", "B", "B", "B", "B", "B", "P", "P", "P", "P", "P", "B", "B", "B", "B", "B", "P", "P", "P", "P", "P", "B", "B", "B", "B", "B", "P", "P", "P", "P", "P", "B", "B", "B", "B", "B", "P", "P", "P", "P", "Hf", "Hf", "Mo", "Mo", "Mo", "Hf", "Hf", "Mo", "Mo", "Mo", "Mo", "Hf", "Hf", "Mo", "Mo", "Mo", "Mo", "Hf", "Hf", "Mo", "Mo", "Mo", "Mo", "Hf", "Hf", "Mo", "Mo", "Mo", "Mo", "Hf", "Hf"], "cartesian_positions_angstrom": [[-4.155, 6.853, -14.786], [-3.341, 4.476, -14.779], [1.466, 6.086, -14.744], [-2.519, 2.054, -14.729], [-2.124, 8.872, -13.811], [-0.56, 4.081, -13.76], [-2.397, 6.125, -12.899], [-4.983, 5.246, -12.726], [-0.151, 6.908, -12.618], [-0.978, 1.239, -12.617], [1.886, 4.767, -11.943], [-2.981, 3.381, -11.797], [-5.706, 3.36, -11.23], [-0.24, 3.062, -11.213], [-3.501, 5.886, -10.758], [1.233, 6.556, -10.263], [-1.07, 5.136, -10.358], [-1.341, 7.938, -10.177], [3.03, 6.444, -9.289], [-2.63, 3.199, -9.096], [-0.722, 3.15, -9.062], [-2.986, 6.344, -9.007], [-0.023, 6.468, -8.802], [-0.059, 1.598, -8.056], [-3.205, 8.027, -8.051], [-3.117, 4.75, -7.933], [-0.067, 4.776, -7.878], [-3.144, 1.692, -7.849], [-4.812, 4.802, -6.896], [1.609, 4.778, -6.848], [-1.615, 8.076, -6.81], [-1.549, 1.573, -6.747], [-1.612, 4.807, -6.702], [-4.833, 3.236, -5.682], [1.618, 3.184, -5.713], [1.607, 6.38, -5.667], [-1.583, 3.192, -5.625], [-1.603, 6.441, -5.66], [0.001, 6.413, -4.532], [-3.214, 3.203, -4.535], [-3.206, 6.413, -4.54], [-0.003, -0.003, -4.529], [0.022, 3.201, -4.53], [-3.205, 1.602, -3.399], [-3.205, 4.807, -3.399], [-3.205, 8.012, -3.399], [0.0, 1.602, -3.399], [0.0, 4.807, -3.399], [1.602, 4.807, -2.266], [-1.602, 1.602, -2.266], [-1.602, 4.807, -2.266], [-1.602, 8.012, -2.266], [-4.807, 4.807, -2.266], [1.602, 6.409, -1.133], [-1.602, 3.205, -1.133], [-1.602, 6.409, -1.133], [-4.807, 3.205, -1.133], [1.602, 3.205, -1.133], [-3.205, 6.409, 0.0], [0.0, 0.0, 0.0], [0.0, 3.205, 0.0], [0.0, 6.409, 0.0], [-3.205, 3.205, 0.0], [-3.205, 8.012, 1.133], [0.0, 1.602, 1.133], [0.0, 4.807, 1.133], [-3.205, 1.602, 1.133], [-3.205, 4.807, 1.133], [-1.602, 4.807, 2.266], [-1.602, 8.012, 2.266], [-4.807, 4.807, 2.266], [1.602, 4.807, 2.266], [-1.602, 1.602, 2.266], [-1.602, 6.409, 3.399], [-4.807, 3.205, 3.399], [1.602, 3.205, 3.399], [1.602, 6.409, 3.399], [-1.602, 3.205, 3.399], [-0.002, 3.202, 4.529], [-0.0, 6.409, 4.528], [-3.203, 3.207, 4.529], [-3.201, 6.414, 4.538], [-0.004, -0.005, 4.538], [-0.008, 4.804, 5.659], [-3.197, 1.605, 5.659], [-3.201, 4.81, 5.666], [-3.206, 8.012, 5.693], [-0.004, 1.599, 5.666], [-4.807, 4.806, 6.775], [1.563, 4.812, 6.805], [-1.564, 8.006, 6.804], [-1.598, 4.812, 6.804], [-1.607, 1.596, 6.804], [1.589, 3.193, 7.923], [-4.795, 3.215, 7.922], [1.598, 6.416, 7.953], [-1.599, 6.402, 7.951], [-1.603, 3.203, 7.961], [-3.226, 6.464, 8.956], [-3.184, 9.558, 8.957], [0.028, 3.145, 9.1], [-3.234, 3.262, 9.099], [-0.002, 6.41, 9.133], [-3.238, 5.122, 10.296], [0.037, 1.287, 10.3], [0.452, 4.796, 10.327], [-0.454, 8.02, 10.327], [-1.604, 3.203, 10.923], [-3.206, 8.01, 10.948], [-1.316, 5.894, 11.855], [1.319, 6.922, 11.855], [-4.8, 4.806, 12.137], [0.771, 4.092, 12.962], [-3.976, 2.311, 12.964], [-2.869, 6.754, 13.79], [2.865, 6.052, 13.795], [-1.112, 1.999, 13.808], [-2.093, 4.401, 13.807], [-0.001, 6.403, 14.882], [-4.807, 4.798, 15.002], [-2.004, 8.388, 15.854], [-0.412, 3.606, 15.856], [-2.791, 2.79, 15.858], [2.008, 4.418, 15.85], [-0.799, 0.791, 16.888], [-2.407, 5.604, 16.891], [-4.407, 3.594, 17.888], [0.405, 5.198, 17.875], [-0.405, 7.609, 17.882], [1.2, 2.8, 17.882], [-1.601, 3.197, 18.886], [-3.205, 8.004, 18.871], [-3.61, 5.203, 19.894], [1.2, 6.801, 19.889], [-1.2, 6.009, 19.882], [0.409, 1.182, 19.897], [0.825, 4.013, 20.864], [-4.02, 2.384, 20.918]]}}], "notes_on_the_results": {"notes": ["in cell 1 the two interfaces together are rich in the semiconductor's anions, as the search could choose among a face's endings and add atoms; a real contact with fewer to draw on could have another barrier", "the search could add or remove atoms at the chemical potentials given, as if from a reservoir, and the interface energy includes what that gained; had the two crystals been their only source, with pure elements left over, the same cells would give 1.56 J/m², or less if those elements reacted in turn"]}, "run_times": ["structure search with the learned potential PET-MAD (138 atoms): 914 s on 16 vCPUs (AMD EPYC).", "r²SCAN relaxation in our DFT code (138 atoms): 134 s on 16 vCPUs (AMD EPYC).", "r²SCAN single point in our DFT code (138 atoms): 493 s on 16 vCPUs (AMD EPYC)."]}